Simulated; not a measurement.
{"formula": "Mg5TeSe4", "space_group": "I-4m2", "property": "quasiparticle band gap", "method": {"name": "G₀W₀ from r²SCAN, without phonons or spin–orbit coupling, but for the values that name the coupling", "program": "dft", "known_error": "In our tests on 16 semiconductors with heavy atoms, none an oxide, G₀W₀ from r²SCAN missed the measured band gap by 0.2 eV on average without spin–orbit coupling, and by 0.13 with it."}, "notes": ["For the gap with spin–orbit coupling, each band edge is moved as the coupling moves it in r²SCAN.", "Excitons absorb light below this gap: by some tens of meV in a covalent semiconductor, by up to several tenths of an eV in an oxide, and by 1 to 4 eV where molecular ions or separate groups, such as NO₂⁻ or VO₄³⁻, hold them.", "The DFT code gives the quasiparticle levels, and our own scripts extrapolate them in plane waves and k-points and interpolate them onto a denser mesh of k-points.", "Coordinates of k are in the reciprocal axes of the conventional cell."], "structure": {"cell": {"a": 4.274, "c": 29.988}, "sites": [["Mg", "2a", 0, 0, 0], ["Mg", "4e", 0, 0, 0.1925], ["Mg", "4e", 0, 0, 0.4041], ["Te", "2c", 0, 0.5, 0.25], ["Se", "4f", 0, 0.5, 0.048], ["Se", "4f", 0, 0.5, 0.6441]], "relaxed_in": "r²SCAN+rVV10", "starting_structure": "a calculated one, made by putting other elements into a structure from the Materials Project or the Crystallography Open Database and relaxing it with the learned potential PET-OMat"}, "values": {"band_gap_eV": 3.72, "gap_type": "indirect", "valence_top_at": "zone-boundary point k = (0.5, 0, 0.5)", "conduction_bottom_at": "Γ", "least_direct_gap_eV": 3.89, "least_direct_gap_at": "Γ", "numerical_error_eV": 0.06, "quasiparticle_weight_at_valence_top": 0.79, "quasiparticle_weight_at_conduction_bottom": 0.82, "gap_between_the_same_states_in_r²SCAN_eV": 2.55, "gap_between_the_same_states_with_bare_exchange_eV": 8.2, "band_gap_with_spin_orbit_eV": 3.66, "gap_type_with_spin_orbit": "direct, or nearly so", "valence_top_with_spin_orbit_at": "Γ", "least_direct_gap_with_spin_orbit_eV": 3.66}, "ground_state": {"method": "r²SCAN+rVV10", "program": "dft", "energy_above_hull_meV_per_atom": 30, "band_gap_eV": 2.49, "band_gap_with_spin_orbit_eV": 2.43, "magnetic_order": "none"}, "notes_on_the_results": {"notes": ["G₀W₀ starts from r²SCAN without rVV10, whose gap on this structure is 2.55 eV.", "On 25 k-points, with the screening and the empty bands cut off at 100 eV, G₀W₀'s gap is an unconverged 3.60 eV. Extrapolating the mesh, from 9 and 25 points, changes that by +0.01 eV. Extrapolating the basis, by runs with harder PAW files and cutoffs of up to 260 eV on a coarser mesh, and by a remainder that is fitted to higher cutoffs in small cells, changes it by +0.11 eV. An edge lies between the mesh's points, where the correction is interpolated. The numerical error is about ±0.06 eV, mostly from the basis."]}, "run_times": {"this_property": ["G₀W₀@r²SCAN quasiparticle energies with their ground state, 3 runs (10 atoms): from 31 s (2×2×2 k-mesh, 687 bands, 100 eV screening cutoff) to 47 s (2×2×2 k-mesh, 734 bands, 105 eV screening cutoff) on 4 vCPUs (Intel Xeon), summing to 2.0 min.", "G₀W₀@r²SCAN quasiparticle energies with their ground state, 2 runs (10 atoms): 22 s (2×2×2 k-mesh, 1,383 bands, 165 eV screening cutoff) and 25 s (25 k-points, 687 bands, 100 eV screening cutoff) on 16 vCPUs.", "G₀W₀@r²SCAN quasiparticle energies with their ground state (10 atoms, 2×2×2 k-mesh, 2,672 bands, 260 eV screening cutoff): 81 s on 60 vCPUs (AMD EPYC).", "r²SCAN+rVV10 single point with band energies (10 atoms, 49 k-points, bands at 2 k-points): 10 s on 4 vCPUs (Intel Xeon 6975P-C).", "r²SCAN single point, 2 runs (10 atoms): 10 s (144 k-points) and 12 s (49 k-points) on 4 vCPUs (Intel Xeon).", "r²SCAN single point with band energies, 2 runs (10 atoms, 49 k-points): 10 s (bands at 8 k-points) and 36 s (bands at 34 k-points) on 4 vCPUs.", "r²SCAN+SOC single point with band energies (10 atoms, 49 k-points, with a search for the band edges over many further k-points): 57 s on 4 vCPUs (Intel Xeon 6975P-C).", "Together these used 1.8 vCPU-hours."]}}